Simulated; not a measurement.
{"formula": "La8Co2N", "space_group": "C2/m", "property": "Bader charges", "method": {"name": "r²SCAN, with Bader's analysis of the density", "program": "our DFT code", "known_error": "In our tests on over 100 crystals, our DFT code's and VASP's mean charges of an element differed by 0.01 e in the median, and by about 0.3 e at most, in perchlorates, where our DFT code's match a calculation with all the electrons."}, "notes": ["Sites are numbered by element in the order of the structure's list, and are given only where an element's atoms differ by 0.05 e or more.", "A Bader charge is not an oxidation state: in a salt it's usually smaller, and in an alloy it also counts how the atoms share the space.", "Our own script averages the atoms' charges, and gives any maximum of the density on a bond between two like atoms of a non-metal or metalloid to those atoms.", "Electrons between the atoms, as in an electride, count as an atom's unless the density has a maximum there."], "caution": "The crystal's structure or ground state is in some doubt; see the notes after the results.", "values": {"mean_charges_e": {"La": 0.62, "Co": -1.59, "N": -1.82}, "charges_of_unlike_sites_e": {"La1": 0.21, "La2": 0.8, "La3": 0.56, "La4": 0.92}, "mean_basin_volumes_Å3": {"La": 32.3, "Co": 25.5, "N": 15.4}}, "structure": {"cell": {"a": 19.418, "b": 3.744, "c": 8.945, "beta": 91.98}, "sites": [["La", "4i", 0.1028, 0, 0.544], ["La", "4i", 0.1346, 0, 0.9557], ["La", "4i", 0.2723, 0, 0.6732], ["La", "4i", 0.484, 0, 0.8084], ["Co", "4i", 0.3433, 0, 0.2864], ["N", "2a", 0, 0, 0]], "relaxed_in": "r²SCAN", "starting_structure": "a calculated one from the Alexandria database"}, "ground_state": {"method": "r²SCAN", "program": "our DFT code", "energy_above_hull_meV_per_atom": 78, "magnetic_order": "ferromagnetic"}, "notes_on_the_results": {"notes": ["The remaining notes are on the crystal's structure and ground state.", "DFT often gives a metal weak moments that the real one lacks, so this one's may not be real."]}, "run_times": {"this_property": ["Our DFT code, r²SCAN single point with Bader charges, 2 runs (11 atoms, 320 k-points, spin-polarised): 1.9 to 5.6 min each on 16 vCPUs (AMD EPYC)."]}}